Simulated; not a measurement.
{"series": "Thermal ALD on ε-TaN(10-11) from TaH3Cp2", "what_changes": "the co-reactant", "about": "These values are gathered from the members' own records, and the series may have further members that aren't given here. A pair of members is compared in the methods that have both. The methods disagree on it if two put it in opposite orders, each by more than any stated margin, and it's otherwise too close to tell if one is within that margin. Signs are counted likewise. A percentage is null where the mean size is within the margin. Agreement between methods doesn't show that they're right.", "quantities": [{"quantity": "the lowest temperature at which the film grows, limited or not, in K", "methods_and_checks": ["Our own mean-field simulations of thermal ALD on one face of the film, every 25 °C from 50 to 650 °C, with rate constants from plane-wave DFT: rev-vdW-DF2's structures and vibrations, and each functional's single points. Doses are 10 Pa of the precursor for 2 s and 100 Pa of each co-reactant for 10 s. optB88-vdW is close kin to rev-vdW-DF2, and RPBE has no dispersion, which can give a molecule a false barrier to landing. The model has only the film's own surface and buries free carbon only where a quantity says so, so it can miss the decomposition that ends a real window. It assumes that by-products never return, so that an uphill cycle can run, that a dose of Si or B limits itself, and that just one layer of a compound film can react in a cycle, and mixes freely. It also assumes that H and a co-reactant's own species don't crowd the precursor's, though in DFT's layers they do. Many windows rest on that, so a note gives rev-vdW-DF2's value with shared crowding where it differs. Each cycle has its own list of steps, whose choice can change a carbon-bearing precursor's growth hundreds of times, and decide whether there is any. A full layer can jam, since a step's products need their whole size in it, which can give a false lack of growth. Growth can be very sensitive to those sizes: making one residue 7% smaller cut one cycle's a hundredfold, and giving fragments that differ only in H their own sizes, in place of one, moved some onsets by over 200 K, in several functionals alike. Growth counts as the film's where it's near its composition, the precursor doesn't go on depositing with its residues, and no one foreign solid stays favoured, with over one atom a nm² of its foreign elements on the face, through all the doses (in unlimited growth, the precursor's) of the last cycle, or of most of the last ones where they swing. One usually is after some dose, so a real film may be impure. Growth doesn't count as self-limited where a longer dose of the precursor, or of a co-reactant with Al or Zn, was found to raise the deposit steeply, to several layers. All four functionals put every checked deposition from a halide, a carbonyl or RuO4 too far uphill, by about half of its enthalpy's mean size, so a lack of growth, or etching, may be false even where they agree. This model missed our pass mark against published processes (70% of each outcome right, and temperatures within 50 K, better than guessing their median and 75% in order). So did an earlier version, whose cases guided its changes. It ran at its own doses, on flat faces, and is fitted to no case, but wasn't built blind to any. Growth counted, self-limited or not, at any temperature that the paper tried, unless one foreign solid stayed favoured. The figures are rev-vdW-DF2's. Its new cases are too few for a pass. Of 6 processes that grew the metal, it grew it in 3, but all of those are just old cases with one more dose. In 6 that grew an oxide or a nitride, it grew no metal, but nothing else either. For 7 precursors, its temperatures of decomposition were a mean 219 K from the published ones (42% of the absolute temperature; +162 K with its sign), or 120 K (23%; +40 K) if their carbon can become graphite, against 85 K for guessing their median. Many of the published ones are only upper bounds, and one is disputed. On the old cases, which are no test of the changes, it grew the metal in 19 of the 24 that did (RPBE in 4, and rev-vdW-DF2 in 2 if every adsorbate crowds every other), and wrongly in 3 of the 11 that didn't. It was off by 78 K (16%; +58 K) in 18 lowest reported temperatures of growth, against 47 K for guessing, and by 267 K (50%; +255 K) in 8 of decomposition, or 126 K (24%; +37 K) with graphite, against 86 K. Temperatures outside 50 to 650 °C count as those ends, and without graphite 9 of the 15 precursors didn't decompose below 650 °C. Most of the processes that grew the metal burn the ligands of Ru, Rh or Ir, and none confirms the model's growth from a chloride, or of a silicide or an aluminide. The model also missed our pass mark on published processes for Co, Cu, Ni, Pt, W and four nitrides, with no silicide or aluminide among them. They were listed beforehand, but the model was then changed after runs on closely related cycles, and a few weren't calculated. In rev-vdW-DF2 it grew the metal in 13 of 15 that did (7 if every adsorbate crowds every other, and 4 in RPBE), though two of those were only a Cu precursor's own decomposition. The count stayed at 13 until more of nitrogen's steps were added, which made it 14, but that came after these results had been seen, so the gain is no test. It grew the metal in just 2 of 12 more that had been set aside as poorer tests. It grew a conducting nitride in 2 of 10 that did, and only from 450 °C. Of 28 that gave an oxide, another nitride or nothing, it wrongly grew the conductor in 11 (4 with that crowding), and nothing in 14. With O₂ or O₃ as the only co-reactant, all 12 processes of Co, Cu, Ni and W really gave oxides, but it gave the metal in 7. It was off by a mean 122 K (23% of the absolute temperature; +89 K with its sign) in 11 lowest reported temperatures of growth, most of all on the nitrides, against 79 K for guessing their median. In 11 temperatures of decomposition, many only bounds and none on Cu or Ni, it was off by 264 K (51%; +264 K), or 135 K (26%; +84 K) with graphite, against 66 K. Those figures count as 650 °C the 2 that didn't grow below that, and the 7 that didn't decompose (1 with graphite)."], "members": [{"member": "(CH3)2NNH2", "note": "None up to 923 K in rev-vdW-DF2, r²SCAN+rVV10, optB88-vdW and RPBE. On a nitride the model has only some of the states through which a real cycle may run, and the metal has to lose its halogens and organic ligands before it joins the film. That can decide the outcome, so a lack of growth may be false. As the precursor lands, a ligand already lets go of much of its hold on the metal, so its binding includes that, and its first barriers aren't those of the whole molecule. Whether a search finds such a form is partly chance, and can make similar precursors' binding differ by over 2 eV. The precursor's carbon has no sink in the model's main runs, so any that stays shuts the face, and limits the growth by assumption. A lack of deposition by the precursor alone, or a window's upper end, is therefore no sign that it's stable. In the other limit, if its carbon can also become graphite with no barrier, which may be too easy, the precursor alone first goes on depositing at 650 °C in rev-vdW-DF2. Only bare C atoms and chains become graphite, so any other fragments can jam the face, and delay that by over 100 K."}, {"member": "(CH3)3CNH2", "note": "None up to 923 K in rev-vdW-DF2, r²SCAN+rVV10, optB88-vdW and RPBE. On a nitride the model has only some of the states through which a real cycle may run, and the metal has to lose its halogens and organic ligands before it joins the film. That can decide the outcome, so a lack of growth may be false. As the precursor lands, a ligand already lets go of much of its hold on the metal, so its binding includes that, and its first barriers aren't those of the whole molecule. Whether a search finds such a form is partly chance, and can make similar precursors' binding differ by over 2 eV. The precursor's carbon has no sink in the model's main runs, so any that stays shuts the face, and limits the growth by assumption. A lack of deposition by the precursor alone, or a window's upper end, is therefore no sign that it's stable. In the other limit, if its carbon can also become graphite with no barrier, which may be too easy, the precursor alone first goes on depositing at 650 °C in rev-vdW-DF2. Only bare C atoms and chains become graphite, so any other fragments can jam the face, and delay that by over 100 K."}, {"member": "H2 and then NH3", "note": "With shared crowding, 898 K. At 500 °C rev-vdW-DF2 favours solid C after TaH3Cp2, by 0.93 eV an atom. The model keeps such atoms on top, for another dose to remove, so a real film may be less pure, or that solid. On a nitride the model has only some of the states through which a real cycle may run, and the metal has to lose its halogens and organic ligands before it joins the film. That can decide the outcome, so a lack of growth may be false. As the precursor lands, a ligand already lets go of much of its hold on the metal, so its binding includes that, and its first barriers aren't those of the whole molecule. Whether a search finds such a form is partly chance, and can make similar precursors' binding differ by over 2 eV. The precursor's carbon has no sink in the model's main runs, so any that stays shuts the face, and limits the growth by assumption. A lack of deposition by the precursor alone, or a window's upper end, is therefore no sign that it's stable. In the other limit, if its carbon can also become graphite with no barrier, which may be too easy, the precursor alone first goes on depositing at 650 °C in rev-vdW-DF2. Only bare C atoms and chains become graphite, so any other fragments can jam the face, and delay that by over 100 K. In rev-vdW-DF2 at 225 to 250 and 350 to 400 °C a dose converts or removes nearly all of the main solid in the one layer within reach, so with a deeper reach it might go on.", "rev-vdW-DF2": 773.0, "r²SCAN+rVV10": 748.0, "optB88-vdW": 748.0, "RPBE": 823.0}, {"member": "N2H4", "note": "None up to 923 K in RPBE. With shared crowding, none. At 500 °C rev-vdW-DF2 favours solid C after TaH3Cp2, by 0.89 eV an atom. The model keeps such atoms on top, for another dose to remove, so a real film may be less pure, or that solid. On a nitride the model has only some of the states through which a real cycle may run, and the metal has to lose its halogens and organic ligands before it joins the film. That can decide the outcome, so a lack of growth may be false. As the precursor lands, a ligand already lets go of much of its hold on the metal, so its binding includes that, and its first barriers aren't those of the whole molecule. Whether a search finds such a form is partly chance, and can make similar precursors' binding differ by over 2 eV. The precursor's carbon has no sink in the model's main runs, so any that stays shuts the face, and limits the growth by assumption. A lack of deposition by the precursor alone, or a window's upper end, is therefore no sign that it's stable. In the other limit, if its carbon can also become graphite with no barrier, which may be too easy, the precursor alone first goes on depositing at 650 °C in rev-vdW-DF2. Only bare C atoms and chains become graphite, so any other fragments can jam the face, and delay that by over 100 K. In rev-vdW-DF2 at 225 to 250 and 325 to 400 °C a dose converts or removes nearly all of the main solid in the one layer within reach, so with a deeper reach it might go on.", "rev-vdW-DF2": 773.0, "r²SCAN+rVV10": 823.0, "optB88-vdW": 748.0}, {"member": "NH3", "note": "None up to 923 K in RPBE. With shared crowding, none. The cycles already deposit from 773 K in rev-vdW-DF2 (solid C) and 748 K in optB88-vdW (solid C), and only the favouring of that solid keeps this from counting. How much of it would form wasn't calculated. On a nitride the model has only some of the states through which a real cycle may run, and the metal has to lose its halogens and organic ligands before it joins the film. That can decide the outcome, so a lack of growth may be false. As the precursor lands, a ligand already lets go of much of its hold on the metal, so its binding includes that, and its first barriers aren't those of the whole molecule. Whether a search finds such a form is partly chance, and can make similar precursors' binding differ by over 2 eV. The precursor's carbon has no sink in the model's main runs, so any that stays shuts the face, and limits the growth by assumption. A lack of deposition by the precursor alone, or a window's upper end, is therefore no sign that it's stable. In the other limit, if its carbon can also become graphite with no barrier, which may be too easy, the precursor alone first goes on depositing at 650 °C in rev-vdW-DF2. Only bare C atoms and chains become graphite, so any other fragments can jam the face, and delay that by over 100 K. In rev-vdW-DF2 at 350 to 400 °C a dose converts or removes nearly all of the main solid in the one layer within reach, so with a deeper reach it might go on.", "rev-vdW-DF2": 923.0, "r²SCAN+rVV10": 823.0, "optB88-vdW": 923.0}, {"member": "NH3 and then H2", "note": "With shared crowding, none. At 450 °C, in most or all of the last cycles, rev-vdW-DF2 favours solid C after TaH3Cp2, by 0.89 eV an atom; and C after NH3, by 0.73 eV an atom; and TaC after H2, by 0.19 eV an atom. The model keeps such atoms on top, for another dose to remove, so a real film may be less pure, or that solid. On a nitride the model has only some of the states through which a real cycle may run, and the metal has to lose its halogens and organic ligands before it joins the film. That can decide the outcome, so a lack of growth may be false. As the precursor lands, a ligand already lets go of much of its hold on the metal, so its binding includes that, and its first barriers aren't those of the whole molecule. Whether a search finds such a form is partly chance, and can make similar precursors' binding differ by over 2 eV. The precursor's carbon has no sink in the model's main runs, so any that stays shuts the face, and limits the growth by assumption. A lack of deposition by the precursor alone, or a window's upper end, is therefore no sign that it's stable. In the other limit, if its carbon can also become graphite with no barrier, which may be too easy, the precursor alone first goes on depositing at 650 °C in rev-vdW-DF2. Only bare C atoms and chains become graphite, so any other fragments can jam the face, and delay that by over 100 K. At 450 °C in rev-vdW-DF2; 475 °C in r²SCAN+rVV10 the cycles don't settle, but swing, and their mean is given. Such swings need the model's uniform layer, and may not be real. In rev-vdW-DF2 at 225 to 400 °C a dose converts or removes nearly all of the main solid in the one layer within reach, so with a deeper reach it might go on.", "rev-vdW-DF2": 723.0, "r²SCAN+rVV10": 748.0, "optB88-vdW": 748.0, "RPBE": 823.0}], "agreement": {"margin": 25.0, "all methods but RPBE": {"on_each_member's_sign": {"agree": 4, "disagree": 0}, "on_each_pair's_order": {"agree": 2, "disagree": 0, "too_close_to_tell": 4}}, "all methods": {"on_each_member's_sign": {"agree": 4, "disagree": 0}, "on_each_pair's_order": {"agree": 2, "disagree": 0, "too_close_to_tell": 4}}, "r²SCAN+rVV10 against rev-vdW-DF2": {"on_each_member's_sign": {"agree": 4, "disagree": 0}, "on_each_pair's_order": {"agree": 3, "disagree": 0, "too_close_to_tell": 3}, "mean_difference": -12.5, "mean_absolute_difference_as_percent_of_the_mean_size": 6.3, "mean_absolute_difference_in_changes_between_members_as_percent_of_their_mean_size": 83.3}, "optB88-vdW against rev-vdW-DF2": {"on_each_member's_sign": {"agree": 4, "disagree": 0}, "on_each_pair's_order": {"agree": 3, "disagree": 0, "too_close_to_tell": 3}, "mean_difference": -6.25, "mean_absolute_difference_as_percent_of_the_mean_size": 2.3, "mean_absolute_difference_in_changes_between_members_as_percent_of_their_mean_size": 29.2}, "RPBE against rev-vdW-DF2": {"on_each_member's_sign": {"agree": 2, "disagree": 0}, "on_each_pair's_order": {"agree": 0, "disagree": 0, "too_close_to_tell": 1}, "mean_difference": 75.0, "mean_absolute_difference_as_percent_of_the_mean_size": 10.0, "mean_absolute_difference_in_changes_between_members_as_percent_of_their_mean_size": 100.0}}}, {"quantity": "the width of the film's window of self-limited growth up to 400 °C, in K (25 for each temperature in it)", "methods_and_checks": ["Our own mean-field simulations of thermal ALD on one face of the film, every 25 °C from 50 to 650 °C, with rate constants from plane-wave DFT: rev-vdW-DF2's structures and vibrations, and each functional's single points. Doses are 10 Pa of the precursor for 2 s and 100 Pa of each co-reactant for 10 s. optB88-vdW is close kin to rev-vdW-DF2, and RPBE has no dispersion, which can give a molecule a false barrier to landing. The model has only the film's own surface and buries free carbon only where a quantity says so, so it can miss the decomposition that ends a real window. It assumes that by-products never return, so that an uphill cycle can run, that a dose of Si or B limits itself, and that just one layer of a compound film can react in a cycle, and mixes freely. It also assumes that H and a co-reactant's own species don't crowd the precursor's, though in DFT's layers they do. Many windows rest on that, so a note gives rev-vdW-DF2's value with shared crowding where it differs. Each cycle has its own list of steps, whose choice can change a carbon-bearing precursor's growth hundreds of times, and decide whether there is any. A full layer can jam, since a step's products need their whole size in it, which can give a false lack of growth. Growth can be very sensitive to those sizes: making one residue 7% smaller cut one cycle's a hundredfold, and giving fragments that differ only in H their own sizes, in place of one, moved some onsets by over 200 K, in several functionals alike. Growth counts as the film's where it's near its composition, the precursor doesn't go on depositing with its residues, and no one foreign solid stays favoured, with over one atom a nm² of its foreign elements on the face, through all the doses (in unlimited growth, the precursor's) of the last cycle, or of most of the last ones where they swing. One usually is after some dose, so a real film may be impure. Growth doesn't count as self-limited where a longer dose of the precursor, or of a co-reactant with Al or Zn, was found to raise the deposit steeply, to several layers. All four functionals put every checked deposition from a halide, a carbonyl or RuO4 too far uphill, by about half of its enthalpy's mean size, so a lack of growth, or etching, may be false even where they agree. This model missed our pass mark against published processes (70% of each outcome right, and temperatures within 50 K, better than guessing their median and 75% in order). So did an earlier version, whose cases guided its changes. It ran at its own doses, on flat faces, and is fitted to no case, but wasn't built blind to any. Growth counted, self-limited or not, at any temperature that the paper tried, unless one foreign solid stayed favoured. The figures are rev-vdW-DF2's. Its new cases are too few for a pass. Of 6 processes that grew the metal, it grew it in 3, but all of those are just old cases with one more dose. In 6 that grew an oxide or a nitride, it grew no metal, but nothing else either. For 7 precursors, its temperatures of decomposition were a mean 219 K from the published ones (42% of the absolute temperature; +162 K with its sign), or 120 K (23%; +40 K) if their carbon can become graphite, against 85 K for guessing their median. Many of the published ones are only upper bounds, and one is disputed. On the old cases, which are no test of the changes, it grew the metal in 19 of the 24 that did (RPBE in 4, and rev-vdW-DF2 in 2 if every adsorbate crowds every other), and wrongly in 3 of the 11 that didn't. It was off by 78 K (16%; +58 K) in 18 lowest reported temperatures of growth, against 47 K for guessing, and by 267 K (50%; +255 K) in 8 of decomposition, or 126 K (24%; +37 K) with graphite, against 86 K. Temperatures outside 50 to 650 °C count as those ends, and without graphite 9 of the 15 precursors didn't decompose below 650 °C. Most of the processes that grew the metal burn the ligands of Ru, Rh or Ir, and none confirms the model's growth from a chloride, or of a silicide or an aluminide. The model also missed our pass mark on published processes for Co, Cu, Ni, Pt, W and four nitrides, with no silicide or aluminide among them. They were listed beforehand, but the model was then changed after runs on closely related cycles, and a few weren't calculated. In rev-vdW-DF2 it grew the metal in 13 of 15 that did (7 if every adsorbate crowds every other, and 4 in RPBE), though two of those were only a Cu precursor's own decomposition. The count stayed at 13 until more of nitrogen's steps were added, which made it 14, but that came after these results had been seen, so the gain is no test. It grew the metal in just 2 of 12 more that had been set aside as poorer tests. It grew a conducting nitride in 2 of 10 that did, and only from 450 °C. Of 28 that gave an oxide, another nitride or nothing, it wrongly grew the conductor in 11 (4 with that crowding), and nothing in 14. With O₂ or O₃ as the only co-reactant, all 12 processes of Co, Cu, Ni and W really gave oxides, but it gave the metal in 7. It was off by a mean 122 K (23% of the absolute temperature; +89 K with its sign) in 11 lowest reported temperatures of growth, most of all on the nitrides, against 79 K for guessing their median. In 11 temperatures of decomposition, many only bounds and none on Cu or Ni, it was off by 264 K (51%; +264 K), or 135 K (26%; +84 K) with graphite, against 66 K. Those figures count as 650 °C the 2 that didn't grow below that, and the 7 that didn't decompose (1 with graphite)."], "members": [{"member": "(CH3)2NNH2", "note": "On a nitride the model has only some of the states through which a real cycle may run, and the metal has to lose its halogens and organic ligands before it joins the film. That can decide the outcome, so a lack of growth may be false. As the precursor lands, a ligand already lets go of much of its hold on the metal, so its binding includes that, and its first barriers aren't those of the whole molecule. Whether a search finds such a form is partly chance, and can make similar precursors' binding differ by over 2 eV. The precursor's carbon has no sink in the model's main runs, so any that stays shuts the face, and limits the growth by assumption. A lack of deposition by the precursor alone, or a window's upper end, is therefore no sign that it's stable. In the other limit, if its carbon can also become graphite with no barrier, which may be too easy, the precursor alone first goes on depositing at 650 °C in rev-vdW-DF2. Only bare C atoms and chains become graphite, so any other fragments can jam the face, and delay that by over 100 K.", "rev-vdW-DF2": 0.0, "r²SCAN+rVV10": 0.0, "optB88-vdW": 0.0, "RPBE": 0.0}, {"member": "(CH3)3CNH2", "note": "On a nitride the model has only some of the states through which a real cycle may run, and the metal has to lose its halogens and organic ligands before it joins the film. That can decide the outcome, so a lack of growth may be false. As the precursor lands, a ligand already lets go of much of its hold on the metal, so its binding includes that, and its first barriers aren't those of the whole molecule. Whether a search finds such a form is partly chance, and can make similar precursors' binding differ by over 2 eV. The precursor's carbon has no sink in the model's main runs, so any that stays shuts the face, and limits the growth by assumption. A lack of deposition by the precursor alone, or a window's upper end, is therefore no sign that it's stable. In the other limit, if its carbon can also become graphite with no barrier, which may be too easy, the precursor alone first goes on depositing at 650 °C in rev-vdW-DF2. Only bare C atoms and chains become graphite, so any other fragments can jam the face, and delay that by over 100 K.", "rev-vdW-DF2": 0.0, "r²SCAN+rVV10": 0.0, "optB88-vdW": 0.0, "RPBE": 0.0}, {"member": "H2 and then NH3", "note": "On a nitride the model has only some of the states through which a real cycle may run, and the metal has to lose its halogens and organic ligands before it joins the film. That can decide the outcome, so a lack of growth may be false. As the precursor lands, a ligand already lets go of much of its hold on the metal, so its binding includes that, and its first barriers aren't those of the whole molecule. Whether a search finds such a form is partly chance, and can make similar precursors' binding differ by over 2 eV. The precursor's carbon has no sink in the model's main runs, so any that stays shuts the face, and limits the growth by assumption. A lack of deposition by the precursor alone, or a window's upper end, is therefore no sign that it's stable. In the other limit, if its carbon can also become graphite with no barrier, which may be too easy, the precursor alone first goes on depositing at 650 °C in rev-vdW-DF2. Only bare C atoms and chains become graphite, so any other fragments can jam the face, and delay that by over 100 K. In rev-vdW-DF2 at 225 to 250 and 350 to 400 °C a dose converts or removes nearly all of the main solid in the one layer within reach, so with a deeper reach it might go on.", "rev-vdW-DF2": 0.0, "r²SCAN+rVV10": 0.0, "optB88-vdW": 0.0, "RPBE": 0.0}, {"member": "N2H4", "note": "On a nitride the model has only some of the states through which a real cycle may run, and the metal has to lose its halogens and organic ligands before it joins the film. That can decide the outcome, so a lack of growth may be false. As the precursor lands, a ligand already lets go of much of its hold on the metal, so its binding includes that, and its first barriers aren't those of the whole molecule. Whether a search finds such a form is partly chance, and can make similar precursors' binding differ by over 2 eV. The precursor's carbon has no sink in the model's main runs, so any that stays shuts the face, and limits the growth by assumption. A lack of deposition by the precursor alone, or a window's upper end, is therefore no sign that it's stable. In the other limit, if its carbon can also become graphite with no barrier, which may be too easy, the precursor alone first goes on depositing at 650 °C in rev-vdW-DF2. Only bare C atoms and chains become graphite, so any other fragments can jam the face, and delay that by over 100 K. In rev-vdW-DF2 at 225 to 250 and 325 to 400 °C a dose converts or removes nearly all of the main solid in the one layer within reach, so with a deeper reach it might go on.", "rev-vdW-DF2": 0.0, "r²SCAN+rVV10": 0.0, "optB88-vdW": 0.0, "RPBE": 0.0}, {"member": "NH3", "note": "On a nitride the model has only some of the states through which a real cycle may run, and the metal has to lose its halogens and organic ligands before it joins the film. That can decide the outcome, so a lack of growth may be false. As the precursor lands, a ligand already lets go of much of its hold on the metal, so its binding includes that, and its first barriers aren't those of the whole molecule. Whether a search finds such a form is partly chance, and can make similar precursors' binding differ by over 2 eV. The precursor's carbon has no sink in the model's main runs, so any that stays shuts the face, and limits the growth by assumption. A lack of deposition by the precursor alone, or a window's upper end, is therefore no sign that it's stable. In the other limit, if its carbon can also become graphite with no barrier, which may be too easy, the precursor alone first goes on depositing at 650 °C in rev-vdW-DF2. Only bare C atoms and chains become graphite, so any other fragments can jam the face, and delay that by over 100 K. In rev-vdW-DF2 at 350 to 400 °C a dose converts or removes nearly all of the main solid in the one layer within reach, so with a deeper reach it might go on.", "rev-vdW-DF2": 0.0, "r²SCAN+rVV10": 0.0, "optB88-vdW": 0.0, "RPBE": 0.0}, {"member": "NH3 and then H2", "note": "On a nitride the model has only some of the states through which a real cycle may run, and the metal has to lose its halogens and organic ligands before it joins the film. That can decide the outcome, so a lack of growth may be false. As the precursor lands, a ligand already lets go of much of its hold on the metal, so its binding includes that, and its first barriers aren't those of the whole molecule. Whether a search finds such a form is partly chance, and can make similar precursors' binding differ by over 2 eV. The precursor's carbon has no sink in the model's main runs, so any that stays shuts the face, and limits the growth by assumption. A lack of deposition by the precursor alone, or a window's upper end, is therefore no sign that it's stable. In the other limit, if its carbon can also become graphite with no barrier, which may be too easy, the precursor alone first goes on depositing at 650 °C in rev-vdW-DF2. Only bare C atoms and chains become graphite, so any other fragments can jam the face, and delay that by over 100 K. At 450 °C in rev-vdW-DF2; 475 °C in r²SCAN+rVV10 the cycles don't settle, but swing, and their mean is given. Such swings need the model's uniform layer, and may not be real. In rev-vdW-DF2 at 225 to 400 °C a dose converts or removes nearly all of the main solid in the one layer within reach, so with a deeper reach it might go on.", "rev-vdW-DF2": 0.0, "r²SCAN+rVV10": 0.0, "optB88-vdW": 0.0, "RPBE": 0.0}], "agreement": {"margin": 25.0, "all methods but RPBE": {"on_each_member's_sign": {"agree": 0, "disagree": 0, "too_close_to_tell": 6}, "on_each_pair's_order": {"agree": 0, "disagree": 0, "too_close_to_tell": 15}}, "all methods": {"on_each_member's_sign": {"agree": 0, "disagree": 0, "too_close_to_tell": 6}, "on_each_pair's_order": {"agree": 0, "disagree": 0, "too_close_to_tell": 15}}, "r²SCAN+rVV10 against rev-vdW-DF2": {"on_each_member's_sign": {"agree": 0, "disagree": 0, "too_close_to_tell": 6}, "on_each_pair's_order": {"agree": 0, "disagree": 0, "too_close_to_tell": 15}, "mean_difference": 0.0, "mean_absolute_difference_as_percent_of_the_mean_size": null, "mean_absolute_difference_in_changes_between_members_as_percent_of_their_mean_size": null}, "optB88-vdW against rev-vdW-DF2": {"on_each_member's_sign": {"agree": 0, "disagree": 0, "too_close_to_tell": 6}, "on_each_pair's_order": {"agree": 0, "disagree": 0, "too_close_to_tell": 15}, "mean_difference": 0.0, "mean_absolute_difference_as_percent_of_the_mean_size": null, "mean_absolute_difference_in_changes_between_members_as_percent_of_their_mean_size": null}, "RPBE against rev-vdW-DF2": {"on_each_member's_sign": {"agree": 0, "disagree": 0, "too_close_to_tell": 6}, "on_each_pair's_order": {"agree": 0, "disagree": 0, "too_close_to_tell": 15}, "mean_difference": 0.0, "mean_absolute_difference_as_percent_of_the_mean_size": null, "mean_absolute_difference_in_changes_between_members_as_percent_of_their_mean_size": null}}}]}